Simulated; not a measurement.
{"formula": "LaAlO3", "space_group": "Imma", "property": "refractive index and optical absorption", "method": {"name": "r²SCAN by independent particles, moved to HSE06's gap, without excitons, local fields, phonons or spin–orbit coupling", "program": "dft", "known_error": "In our tests on 54 crystals with direct gaps over 1.2 eV, it missed the refractive index measured below the gap by 3% on average, while Abbe numbers were about a quarter too high, and absorption near the edge was often only half the measured."}, "notes": ["r²SCAN misplaces the f levels of La, so the transitions from or to them are unreliable.", "The remaining notes are on the crystal's structure and ground state.", "The gap in r²SCAN is typically 20 to 30% too narrow, by our tests."], "structure": {"cell": {"a": 5.36, "b": 7.572, "c": 5.374}, "sites": [["La", "4e", 0, 0.25, 0.4993], ["Al", "4a", 0, 0, 0], ["O", "4e", 0, 0.25, 0.9641], ["O", "8g", 0.25, 0.0183, 0.25]], "relaxed_in": "r²SCAN", "starting_structure": "a calculated one from the Open Quantum Materials Database"}, "values": {"refractive_index_at_long_wavelengths": 2.03, "electronic_permittivity": 4.1, "refractive_index_at_589_nm": 2.06, "refractive_index_at_589_nm_by_polarisation": {"along a": 2.06, "along b": 2.05, "along c": 2.07}, "birefringence_at_long_wavelengths": 0.014, "birefringence_at_589_nm": 0.015, "abbe_number": 45, "onset_of_direct_absorption_at_1_per_μm_eV": 5.82, "onset_above_band_gap_eV": 0.69, "onset_of_direct_absorption_at_10_per_μm_eV": 6.12, "direct_absorption_at_589_nm_per_μm": 0, "efficiency_of_an_ideal_solar_cell_0.5_μm_thick_by_direct_absorption_percent": 0.0}, "measured": ["The measured refractive index is 2, for light of 1,240 nm, by spectroscopic ellipsometry, on a single crystal, for the crystal whose published structure has space group R-3c (Nepomniashchaia et al., Optical Materials Express, 2022).", "An index that is measured with visible or near-infrared light lies above its long-wavelength limit, and the more so the nearer the light is to the gap.", "Measured on LaAlO3 (phase not stated): electronic permittivity 4.", "Measured on LaAlO3 (perovskite, R-3c): electronic permittivity 4.51 (single crystal, FTIR reflectivity with factorized TO-LO fit).", "Measured on LaAlO3 (R-3c): refractive index 2 (single crystal, at 611 nm).", "Measured on LaAlO3 (phase not stated): refractive index 4.98 (at 299792 nm, at 1 THz)."], "ground_state": {"method": "r²SCAN", "program": "dft", "energy_above_hull_meV_per_atom": 0, "magnetic_order": "none"}, "notes_on_the_results": {"notes": ["Every transition is moved up by 0.89 eV, which makes the least direct gap 5.20 eV, as in HSE06. The band gap in HSE06 is 5.13 eV, and without phonons nothing is absorbed between the two.", "The transition across r²SCAN's least direct gap, at Γ, is forbidden or nearly so: its Kane energy 2|p|²/m is under 0.01 eV. The first transition at that point whose mean Kane energy is 1 eV or more lies 1.33 eV higher.", "Direct absorption that is under 1 per μm, but can still matter in a thick piece, begins at the least direct gap of 5.20 eV.", "Some polarisation reaches 1 per μm at 5.76 eV, and at 5.90 eV all of them do, a spread of 0.14 eV. By axis, it is first reached at 5.90 eV along a, 5.82 eV along b and 5.76 eV along c.", "Up to 12 eV, the mean ε₂, smoothed, has peaks of 5.1 at 7.1 eV and 7.2 at 9.0 eV.", "The onsets share the error of HSE06's gap. In our tests on crystals other than halides to which it gave 4 to 6 eV, HSE06 missed 14 measured band gaps by 0.4 eV on average, nearly always too narrow, and 28 edges of absorption by as much, either way.", "The remaining notes are on the crystal's structure and ground state.", "The crystal's relaxation began in space group Pnma with 20 atoms in the primitive cell, and ended within 0.03 Å of the higher symmetry of space group Imma."]}, "run_times": {"this_property": ["HSE06 single point with band energies, 2 runs (10 atoms, 48 k-points): 9 s (bands at 1 k-point) and 10 s (bands at 4 k-points) on 16 vCPUs (AMD EPYC).", "r²SCAN single point with independent-particle optics, 2 runs (10 atoms, 144 k-points): 7 s (1 k-point for the optics, 41 empty bands) and 3.3 min (51 empty bands) on 4 vCPUs (AMD EPYC).", "Together these used 19 vCPU-minutes."]}}